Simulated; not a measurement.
{"formula": "Zn2FeCr3O8", "space_group": "R-3m", "property": "dielectric response", "method": {"name": "r²SCAN+U (U = 2.5 eV on Fe and 1 eV on Cr) finite displacements for the vibrations and the Born charges, by forces and Berry phases, and HSE06 perturbation theory for the electronic permittivity, at 0 K, in its magnetic order and averaged over that order's domains", "program": "dft", "known_error": "In our tests of this method on magnetic insulators in which HSE06 gave a value, most of them with a U, the electronic permittivity was typically 5% from the measured one (12 crystals, whose mean errors reached 10%), and the static one typically 7% (15, many measured at room temperature, whose mean errors reached 21%)."}, "notes": ["Perturbation theory here doesn't take r²SCAN with spin, so the electronic permittivity is HSE06's, on the same structure.", "The indices and the reflectance, at normal incidence, hold well below the gap and above the vibrations, and the polarisability is by Clausius and Mossotti's relation. A single permittivity is a mean over directions, and the single index and the reflectance follow from the mean electronic permittivity. The principal indices are listed lowest first, and the birefringence is their spread.", "Tensors have x along a and y in the plane of a and b, and a Born tensor is that of the atom at its site's listed position, with a row for each direction of the field. An element's sites are numbered in the structure's order.", "The listed frequencies are harmonic, at Γ and transverse, with each degenerate set given once. Stability away from Γ wasn't calculated.", "The remaining notes are on the crystal's structure and ground state.", "In our tests on oxides, the gap in r²SCAN with a U missed measured ones by 0.5 eV on average, and was about as often too wide as too narrow.", "r²SCAN+U can choose the wrong magnetic order, or give one to a crystal that really has none."], "caution": "The crystal's structure or ground state is in some doubt; see the notes after the results.", "values": {"static_permittivity": 10.5, "electronic_permittivity": 4.47, "ionic_permittivity": 6.04, "refractive_index": 2.11, "principal_refractive_indices": [2.109, 2.109, 2.123], "birefringence": 0.014, "reflectance_below_the_gap": 0.128, "electronic_polarisability_Å3_per_formula_unit": 18.7, "static_permittivity_tensor": [[10.4, 0, 0], [0, 10.4, 0], [0, 0, 10.7]], "electronic_permittivity_tensor": [[4.45, 0, 0], [0, 4.45, 0], [0, 0, 4.51]], "born_charges_e": [{"site": "Zn", "mean": 2.33, "tensor": [[2.32, 0, 0], [0, 2.32, 0], [0, 0, 2.36]]}, {"site": "Fe", "mean": 3.59, "tensor": [[2.91, 0, 0], [0, 2.91, 0], [0, 0, 4.95]]}, {"site": "Cr", "mean": 2.91, "tensor": [[2.4, 0, 0], [0, 3.91, -0.47], [0, -0.48, 2.41]]}, {"site": "O1", "mean": -2.07, "tensor": [[-2.08, 0, 0], [0, -2.08, 0], [0, 0, -2.05]]}, {"site": "O2", "mean": -2.14, "tensor": [[-2.11, -0.05, 0.03], [-0.05, -2.17, -0.02], [0.11, -0.06, -2.13]]}], "infrared_active_frequencies_cm-1": [169, 172, 182, 282, 329, 357, 422, 434, 468, 473, 490, 584, 595, 650], "permittivity_that_each_adds": [0.06, 0.5, 0.4, 0.09, 0.84, 0.1, 0.43, 0.51, 0.5, 1.96, 0.09, 0.34, 0.22, 0.0], "other_optical_frequencies_cm-1": [178, 182, 202, 382, 427, 442, 448, 494, 494, 587, 599, 681], "highest_polar_longitudinal_frequency_cm-1": 699}, "structure": {"cell": {"a": 5.903, "c": 14.512}, "sites": [["Zn", "6c", 0, 0, 0.3755], ["Fe", "3a", 0, 0, 0], ["Cr", "9d", 0.5, 0, 0.5], ["O", "6c", 0, 0, 0.239], ["O", "18h", 0.1529, 0.8471, 0.0883]], "relaxed_in": "r²SCAN+U (U = 2.5 eV on Fe and 1 eV on Cr)", "starting_structure": "a calculated one from the Materials Project"}, "ground_state": {"method": "r²SCAN+U", "program": "dft", "energy_above_hull_meV_per_atom": 1, "magnetic_order": "antiferromagnetic"}, "notes_on_the_results": {"notes": ["Of the 6.04 that the ions add to the mean permittivity, 1.96 comes from the vibration at 473 cm⁻¹ (kinetic energy 68% O and 31% Cr), 0.84 from that at 329 cm⁻¹ (39% Fe, 29% Cr, 17% Zn and 16% O) and 0.51 from that at 434 cm⁻¹ (78% O and 19% Cr). The lowest vibration that adds 0.1 or more is at 172 cm⁻¹ (47% Fe, 36% Cr and 13% O), and adds 0.50. The polar vibrations' mean frequency, weighted by what each adds and taken over inverse squares, is 324 cm⁻¹.", "The lowest optical vibration's kinetic energy is 53% Zn, 29% Fe and 10% O, and the highest one's 100% O.", "The structure's symmetry forbids piezoelectricity.", "For comparison, the crystal was relaxed again and calculated wholly in PBEsol, with a U of 2.8 eV on Cr and 3.5 eV on Fe. Its volume there is 0.5% smaller. Its gap on the k-mesh is then 1.67 eV. That gives a mean electronic permittivity of 5.50 and a static one of 11.6, with the lowest vibration at 161 cm⁻¹. That relaxation, and any run in PBEsol with phonons or Berry phases, count in this record's times, but not in its values.", "The remaining notes are on the crystal's structure and ground state.", "In its magnetic order, a distortion strains the crystal by up to 0.2% and shifts atoms by up to 0.01 Å, which is averaged out in the structure that is given."]}, "run_times": {"this_property": ["r²SCAN+U finite-difference Γ-point phonons with their ground state (28 atoms, 60 k-points, spin-polarised): 14 min on 16 vCPUs (AMD EPYC).", "r²SCAN+U single point with Berry-phase polarisation, 43 runs (28 atoms, 100 k-points, spin-polarised): 18 s to 2.1 min each on 16 vCPUs, summing to 38 min.", "HSE06 single point (28 atoms, 18 k-points, spin-polarised): 32 s on 16 vCPUs (AMD EPYC).", "HSE06 DFPT permittivity and Born charges with their ground state (28 atoms, 18 k-points, further k-points of its own for the field's response, spin-polarised): 5.3 min on 32 vCPUs (Intel Xeon).", "PBEsol+U single point (28 atoms, 36 k-points, spin-polarised): 33 s on 4 vCPUs (AMD EPYC).", "PBEsol+U single point (28 atoms, 150 k-points, spin-polarised): 28 s on 16 vCPUs (AMD EPYC).", "PBEsol+U relaxation (28 atoms, 36 k-points, spin-polarised, 6 steps): 25 s on 16 vCPUs (AMD EPYC).", "PBEsol+U single point with band energies, 2 runs (28 atoms, 150 k-points, spin-polarised): 34 s (bands at 20 k-points) and 55 s (bands at 96 k-points) on 16 vCPUs (AMD EPYC).", "PBEsol+U DFPT Γ-point phonons, permittivity and Born charges with their ground state (28 atoms, 60 k-points, further k-points of its own for the field's response, spin-polarised): 6.0 min on 16 vCPUs (Intel Xeon).", "Together these used 19 vCPU-hours."]}}